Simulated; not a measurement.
{"conductor": "NiAl (CsCl type)", "grain_boundary": "asymmetric 50.1° boundary (2 -3 0)/(-2 8 -7) (Σ39)", "series": ["Asymmetric high-angle grain boundaries in NiAl (CsCl type)", "The asymmetric 50.1° boundary (2 -3 0)/(-2 8 -7) (Σ39) in cubic conductors"], "method_of_the_energies": "Plane-wave PAW DFT in our DFT code, at 0 K, without vibrations or spin–orbit coupling. The periodic cell has 228 atoms, and two boundaries about 15 Å apart, which an inversion makes alike. r²SCAN relaxed its atoms (to 0.015 eV/Å, on a coarser mesh, and without the program's test for saddles) and its third vector. The energies are single points on a mesh of 22 k-points in the whole zone, in a single layer along the normal, with a Gaussian smearing of 0.15 eV extrapolated to none, and with the search for lower electronic states on. Those in PBEsol and RPBE are on r²SCAN's structures, scaled evenly to each method's own bulk volume. The plane waves fade out smoothly around 480 eV in r²SCAN, 450 eV in PBEsol and 450 eV in RPBE. The boundary's energy is the excess over the perfect crystal, on the same k-points in the plane, so that much of their error cancels.", "method_of_the_resistance": "Landauer transmission at zero bias between two semi-infinite perfect crystals, from plane-wave PAW DFT in our DFT code, in r²SCAN, PBEsol and LAK (the meta-GGA of Lebeda, Aschebrock and Kümmel), all on one structure. The junction's potential comes from a slab of 343 atoms, with about 15 Å or more of each crystal, k-points that span 38 Å or more, a Gaussian smearing of 0.1 eV and no search for lower electronic states. Each crystal's potential comes from a bulk run of its own. The plane waves fade out smoothly around 480 eV in r²SCAN, 360 eV in PBEsol and 570 eV in LAK. The conductance per area, G, is averaged over the electrons' energies at 300 K, with the atoms at rest, and is summed over 62 inequivalent k-points in r²SCAN, on a fixed mesh of 12×10. With G₁ and G₂ the perfect crystals' ballistic conductances, the specific resistance is 1/G − (1/G₁ + 1/G₂)/2, a formula that takes the arriving electrons' directions to be randomised. 1 fΩ m² is 10⁻¹⁵ Ω m². The junction is one boundary of the periodic cell, cut midway to the next on each side, and not relaxed again. The program's second, refined self-consistent run was left out.", "structure_found_by": "Learned potentials only proposed the structures. 4 independent searches, and one more from their best, made 17,353 trials on the learned NEP89 and PET-MAD-XS, many with annealing, that varied the grains' slide and the boundary's number of atoms, and exchanged unlike atoms, at the crystal's own composition. The learned PET-MAD ranked the best, and another learned potential annealed the lowest again. r²SCAN relaxed 18 candidates, and this is the lowest that ended soundly, as the relaxation's mesh ranked them. No larger repeat was tried, and the search kept the boundary to a layer about 10 Å thick.", "tests": "These tests began from our usual meshes, which have a single layer of k-points along the normal. We tested one randomly drawn high-angle boundary in each of nine conductors, in r²SCAN. Grains about 1.7 times as thick changed the energy by at most 3%. Outside MoSi2, they changed the resistance by 4% in Cu and by under 2% in the rest. In six, 18 Å of each crystal in place of 11, and a finer sum over k-points, each changed the resistance by under 1%. MoSi2's changed by 7% with a longer slab and by 2% with a finer sum. Searches twice as long, from other seeds, changed the energy by at most 1.9% for eight boundaries in elemental metals and eight in compounds, but two of their resistances by 5 and 9%. For one boundary each in CoAl, RhAl, IrAl, NiSi and NiSi2, 22 Å of each crystal in place of 15 changed the resistance by at most 0.4%, though a crystal's potential had strayed by up to 0.5 eV. On 15 ordered grain boundaries in 11 conductors, 25 Å of each crystal in the slab changed the resistance by at most 0.5%. As a second code, SIESTA with TBtrans repeated 21 of our smaller general boundaries and faults in PBEsol, on the same structures and by the same formula. Of those, 9 had guests, and all were drawn at random. Our DFT code's whole resistance differed from SIESTA's by a median 0.9%, and by at most 19%.", "lab_check": "We found no usable measurement of the resistance of a boundary or fault in such a compound. On elemental metals' clean boundaries this method missed its lab check, as in earlier studies, since real polycrystals resisted up to several times as much. These energies haven't been compared with measurements.", "geometry": {"chosen": "At random, from the boundaries with unlike planes on the two sides that fit a small periodic cell, are turned by over 15° and lie over 10° from a symmetric one, leaving out those near Σ3 to Σ11. It stands for a general boundary, but isn't a draw from a real film's.", "lower grain": {"plane": "(2 -3 0)", "along_x": "[0 0 -1]"}, "upper grain": {"plane": "(-2 8 -7)", "along_x": "[-1 -2 -2]"}, "disorientation_deg": 50.1, "that_smallest_equivalent_rotation's_axis_from_the_boundary's_normal_deg": 90, "sigma": 39, "largest_strain_of_either_grain_in_the_plane_percent": 0.0, "r²SCAN_lattice_constants_A": [2.864, 2.864, 2.864]}, "doubts": ["Some of these results are doubtful; see the notes after them."], "energy_J_m2": {"r²SCAN": 1.35, "PBEsol": 1.25, "RPBE": 1.1}, "resistance": {"r²SCAN": {"specific_resistance_fOhm_m2": 0.743, "conductance_per_fOhm_m2": 0.5841, "perfect_crystal's_ballistic_conductance_per_fOhm_m2": {"lower grain": 1.02, "upper grain": 1.04}, "percent_of_channels_reflected": {"lower grain": 42.9, "upper grain": 43.9}, "percent_that_must_reflect_for_want_of_a_channel_at_the_same_wavevector_of_this_cell": {"lower grain": 4.0, "upper grain": 5.0}, "change_in_the_resistance_on_every_other_k_point_percent": 0.3}, "PBEsol": {"specific_resistance_fOhm_m2": 0.713, "conductance_per_fOhm_m2": 0.5957, "perfect_crystal's_ballistic_conductance_per_fOhm_m2": {"lower grain": 1.03, "upper grain": 1.05}, "percent_of_channels_reflected": {"lower grain": 41.9, "upper grain": 43.0}, "percent_that_must_reflect_for_want_of_a_channel_at_the_same_wavevector_of_this_cell": {"lower grain": 4.0, "upper grain": 5.0}, "change_in_the_resistance_on_every_other_k_point_percent": 0.2}, "LAK": {"specific_resistance_fOhm_m2": 0.789, "conductance_per_fOhm_m2": 0.5685, "perfect_crystal's_ballistic_conductance_per_fOhm_m2": {"lower grain": 1.02, "upper grain": 1.04}, "percent_of_channels_reflected": {"lower grain": 44.4, "upper grain": 45.4}, "percent_that_must_reflect_for_want_of_a_channel_at_the_same_wavevector_of_this_cell": {"lower grain": 4.0, "upper grain": 5.0}, "change_in_the_resistance_on_every_other_k_point_percent": -0.1}}, "its_range_across_methods_as_percent_of_their_mean": 10.2, "resistivity_that_one_such_boundary_across_a_line_every_10_nm_would_add_uOhm_cm": {"r²SCAN": 7.43, "PBEsol": 7.13, "LAK": 7.89}, "resistance_over_that_of_a_wall_that_scatters_every_electron_at_random": {"r²SCAN": 0.77, "PBEsol": 0.74, "LAK": 0.81}, "copper_by_the_same_methods": {"of": "the same boundary", "specific_resistance_fOhm_m2": {"r²SCAN": 0.241, "PBEsol": 0.239, "LAK": 0.248}, "this_one's_over_that": {"r²SCAN": 3.1, "PBEsol": 3.0, "LAK": 3.2}}, "another_form_of_this_boundary": {"about": "In r²SCAN, the next form, as the relaxation's mesh ranked them.", "energy_J_m2": 1.35, "specific_resistance_fOhm_m2": 0.809}, "the_boundary": {"about": "In r²SCAN, against the perfect crystal with as many atoms. An atom is disturbed if its dozen or so nearest neighbours lie, as a root mean square, over 0.25 Å from their places on either side, where one of the wrong element counts as missing.", "repeat's_area_A2": 88.7, "excess_volume_A3_per_A2": 0.34, "disturbed_atoms_per_nm2": 47.3, "thickness_of_their_layer_A": 6.0, "change_in_pairs_within_2.67_A_per_nm2": {"Al–Al": 6.8, "Al–Ni": -33.8, "Ni–Ni": 14.7}, "shortest_distances_A": {"Al–Al": {"here": 2.56, "in_the_bulk": 2.86}, "Al–Ni": {"here": 2.26, "in_the_bulk": 2.48}, "Ni–Ni": {"here": 2.41, "in_the_bulk": 2.86}}, "roomiest_hole's_distance_to_its_atoms_A": {"here": 2.05, "in_the_bulk": 1.6}}, "structure": {"repeat_in_the_plane_A": [[8.5913, 0.0, 0.0], [-2.8638, 10.3254, 0.0]], "lower_crystal": {"fills_the_heights_below_A": -0.199, "vectors_A": [[-2.8638, 0.0, 0.0], [0.0, -10.3254, 0.0], [0.0, -3.9713, 0.7943]], "atoms_A": [["Ni", 4.296, 5.163, 0.0], ["Al", 2.864, 7.148, -0.397]]}, "atoms_between_A": [["Ni", 4.299, 5.179, 0.0], ["Ni", 1.429, 5.147, 0.0], ["Ni", -1.432, 5.163, 0.0], ["Al", 5.725, 3.172, 0.38], ["Al", -0.006, 3.166, 0.382], ["Al", 2.87, 3.172, 0.382], ["Ni", 1.433, 1.187, 0.793], ["Ni", 7.157, 1.177, 0.8], ["Ni", 4.299, 1.185, 0.815], ["Al", 2.856, 9.521, 1.184], ["Al", 5.732, 9.526, 1.19], ["Al", 0.005, 9.528, 1.192], ["Ni", 4.292, 7.526, 1.603], ["Ni", -1.422, 7.539, 1.605], ["Ni", 1.429, 7.524, 1.613], ["Al", 2.854, 5.551, 1.987], ["Al", 5.728, 5.561, 1.99], ["Al", 0.008, 5.552, 1.992], ["Ni", 4.303, 3.57, 2.353], ["Ni", 1.423, 3.543, 2.354], ["Ni", 7.157, 3.56, 2.355], ["Al", 2.874, 1.587, 2.785], ["Al", -0.009, 1.585, 2.795], ["Al", 5.725, 1.593, 2.799], ["Ni", 4.293, 9.916, 3.158], ["Ni", -1.432, 9.951, 3.18], ["Ni", 1.441, 9.941, 3.18], ["Al", 5.746, 7.951, 3.568], ["Al", 2.856, 7.943, 3.577], ["Al", -0.01, 7.954, 3.582], ["Ni", -1.416, 5.987, 3.962], ["Ni", 4.266, 5.968, 3.989], ["Ni", 1.445, 5.976, 4.024], ["Al", 2.86, 3.954, 4.296], ["Al", 5.732, 3.974, 4.319], ["Al", -0.036, 3.968, 4.324], ["Ni", 1.464, 1.969, 4.788], ["Ni", 7.135, 2.019, 4.821], ["Ni", 4.277, 1.994, 4.859], ["Al", 5.747, 0.042, 5.143], ["Al", 2.896, -0.009, 5.144], ["Al", 8.57, -0.005, 5.148], ["Ni", 4.313, 8.33, 5.493], ["Ni", 1.421, 8.348, 5.517], ["Ni", -1.429, 8.345, 5.646], ["Al", 5.726, 6.377, 5.914], ["Al", 0.022, 6.364, 6.003], ["Ni", 1.405, 4.302, 6.143], ["Al", 2.889, 6.317, 6.164], ["Ni", 4.296, 4.302, 6.179], ["Ni", 7.085, 4.418, 6.315], ["Al", 0.026, 2.352, 6.746], ["Al", 5.755, 2.467, 6.89], ["Ni", 1.459, 0.395, 6.982], ["Al", 2.886, 2.464, 7.042], ["Ni", 4.332, 0.434, 7.112], ["Ni", 7.21, 0.5, 7.143], ["Al", 2.913, 8.855, 7.329], ["Al", 5.699, 8.573, 7.655], ["Al", -0.1, 8.871, 7.717], ["Ni", -1.373, 6.573, 7.995], ["Al", 0.065, 4.503, 8.131], ["Al", 5.134, 5.149, 8.186], ["Ni", 2.666, 4.748, 8.191], ["Al", 1.329, 6.804, 8.604], ["Ni", 3.789, 7.129, 8.623], ["Ni", 7.681, 2.26, 9.136], ["Ni", 3.04, 0.924, 9.162], ["Al", 0.7, 0.402, 9.195], ["Ni", 1.719, 9.164, 9.225], ["Ni", 4.278, 9.66, 9.268], ["Al", 5.513, 1.147, 9.298], ["Al", 1.881, 2.942, 9.689], ["Ni", 4.418, 3.418, 9.761], ["Al", 6.791, 4.263, 10.059], ["Ni", 0.685, 4.981, 10.317], ["Ni", 5.434, 6.233, 10.366], ["Al", 3.045, 5.515, 10.375], ["Al", -0.842, 6.932, 10.401], ["Al", 3.834, 8.092, 10.886], ["Ni", -2.377, 8.847, 10.934], ["Al", 0.029, 9.5, 10.945], ["Ni", 1.506, 7.469, 10.948], ["Al", 7.63, 0.506, 11.302], ["Ni", 2.446, 10.053, 11.345], ["Ni", 1.463, 1.128, 11.407], ["Al", 3.818, 1.753, 11.475], ["Ni", 6.168, 2.409, 11.542], ["Al", 0.008, 3.111, 11.776], ["Ni", 2.425, 3.763, 12.019], ["Al", 4.849, 4.44, 12.066], ["Ni", -1.34, 5.194, 12.218], ["Al", 1.028, 5.784, 12.532], ["Ni", 3.419, 6.417, 12.619], ["Al", 5.787, 7.12, 12.642], ["Ni", -0.465, 7.825, 12.73], ["Al", 1.966, 8.412, 13.063], ["Ni", 4.361, 9.091, 13.112], ["Al", -1.866, 9.771, 13.156], ["Ni", 3.378, 0.072, 13.256], ["Al", 5.765, 0.753, 13.438], ["Ni", 8.162, 1.413, 13.521], ["Al", 1.937, 2.053, 13.695], ["Ni", 4.305, 2.719, 13.75], ["Al", 6.703, 3.384, 13.867], ["Ni", 0.482, 4.033, 14.122], ["Al", 2.902, 4.689, 14.279], ["Ni", 5.29, 5.396, 14.315], ["Al", -0.897, 6.081, 14.49], ["Ni", 1.521, 6.697, 14.773], ["Al", 3.89, 7.37, 14.846], ["Ni", 6.271, 8.069, 14.878], ["Al", 0.061, 8.702, 15.045], ["Ni", 2.457, 9.351, 15.242], ["Al", 4.83, 10.03, 15.332], ["Ni", 1.479, 0.348, 15.433]], "upper_crystal": {"fills_the_heights_above_A": 15.499, "vectors_A": [[-8.5913, 0.0, 0.0], [2.8638, -10.3254, 0.0], [-3.8184, 1.3238, 0.2648]], "atoms_A": [["Ni", 1.479, 0.348, 15.433], ["Al", -0.908, -0.314, 15.301]]}}, "notes_on_the_results": {"doubts": ["In r²SCAN another form, within 0.01 J/m² of this one, resists 9% more.", "In PBEsol: a crystal's potential in the slab strays from its bulk's by over 0.15 eV somewhere, so the slab may be too short."]}, "run_times": ["r²SCAN relaxation of the bulk, in our DFT code (2 atoms): 6 s on 16 vCPUs (AMD EPYC).", "search for the boundary's low forms, on the learned potentials NEP89, PET-MAD-XS and PET-MAD, 5 runs: 5,629 to 5,709 s each on 32 vCPUs (AMD EPYC, Intel Xeon).", "anneals by molecular dynamics, and relaxations with a learned potential, and not DFT, 3 runs (228 to 242 atoms): 700 to 839 s each on one shared H100.", "r²SCAN relaxation of a form of the boundary, in our DFT code, 18 runs (224 to 250 atoms): 12 to 25 s each on one H100.", "r²SCAN single points of the grains' perfect crystals, in our DFT code, 2 runs (2 atoms): 7 to 24 s each on one H100.", "r²SCAN single point of the bicrystal, in our DFT code, 2 runs (228 atoms): 59 to 70 s each on one H100.", "PBEsol relaxation of the bulk, in our DFT code (2 atoms): 6 s on 16 vCPUs (AMD EPYC).", "PBEsol single point of the bicrystal, in our DFT code (228 atoms): 25 s on one H100.", "PBEsol single points of the grains' perfect crystals, in our DFT code (2 atoms): 23 s on one H100.", "RPBE relaxation of the bulk, in our DFT code (2 atoms): 6 s on 16 vCPUs (AMD EPYC).", "RPBE single point of the bicrystal, in our DFT code (228 atoms): 36 s on one H100.", "RPBE single points of the grains' perfect crystals, in our DFT code (2 atoms): 19 s on one H100.", "r²SCAN transmission in our DFT code, 2 runs (343 atoms): 185 to 192 s each on one H100.", "PBEsol transmission in our DFT code (343 atoms): 124 s on one H100.", "LAK transmission in our DFT code (343 atoms): 244 s on one H100."]}